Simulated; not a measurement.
{"formula": "Y2ScZrSb4", "space_group": "P2/m", "property": "optical response and colour of a metal", "method": {"name": "r²SCAN+rVV10", "program": "dft", "known_error": "In our tests on 21 metals, its reflectance near 633 nm missed the measured one by 4 percentage points in the median, but by 19 to 28 in copper, TiN and AuAl₂, and in an earlier test by 38 in VN."}, "notes": ["The spectrum is that of independent particles, without local fields or spin–orbit coupling. The free electrons' damping isn't calculated, but taken as 0.1 eV. The transitions between bands are smeared by 0.1 eV, and their lifetimes, which would smooth peaks and dips, are left out.", "A reflectance is a flat surface's at normal incidence, and the colour is that of its mirror reflection in daylight. They and ε are means over polarisations. The film is free-standing and has that mean ε, and the sunlight is AM1.5G. The sphere is far smaller than the wavelength, and a value for a range is a mean over photon energy.", "The lowest plasmon is taken as the first energy at which ε₁ rises through zero with an ε₂ under 2, or under 5 if that zero is sharp. The strongest peak of energy loss can lie far higher. Over 8 eV ε₁ often grazes zero, so the plasmon can be many eV wide, and another zero could have counted. Its energy hasn't been tested against measurement."], "values": {"unscreened_plasma_energy_of_free_electrons_eV": 3.56, "least_unscreened_plasma_energy_over_polarisations_eV": 3.46, "polarisation_of_plasmon_and_onset": "none, as they are those of the mean ε", "lowest_plasmon_eV": 15.59, "interband_onset_eV": null, "reflectance_percent": {"450 nm": 40, "550 nm": 44, "633 nm": 42, "650 nm": 42}, "permittivity_at_633_nm": {"ε1": 9.8, "ε2": 14}, "interband_ε2": {"0.5 eV": 7.7, "0.75 eV": 8.8, "1 eV": 9.5, "1.25 eV": 9.8, "1.5 eV": 11, "2 eV": 14, "3 eV": 12, "5 eV": 9.0}, "colour_CIELAB": {"L*": 72, "a*": -1, "b*": 3, "C*": 4}, "sunlight_absorbed_by_an_opaque_piece_percent": 57, "daylight_through_a_10_nm_film_percent": 30, "width_of_hyperbolic_range_eV": 0.0, "absorption_of_a_small_sphere_in_water_um2_per_um3": {"400 to 700 nm": 13, "700 to 1350 nm": 6.2}, "mean_interband_ε2_from_800_to_2500_nm": 9.4}, "structure": {"cell": {"a": 7.345, "b": 4.236, "c": 7.36, "beta": 109.28}, "sites": [["Y", "1a", 0, 0, 0], ["Y", "1e", 0.5, 0.5, 0], ["Sc", "1f", 0, 0.5, 0.5], ["Zr", "1g", 0.5, 0, 0.5], ["Sb", "2m", 0.2448, 0, 0.7349], ["Sb", "2n", 0.2544, 0.5, 0.2645]], "relaxed_in": "r²SCAN+rVV10", "starting_structure": "a calculated one from the Alexandria database"}, "ground_state": {"method": "r²SCAN+rVV10", "program": "dft", "energy_above_hull_meV_per_atom": 28, "magnetic_order": "none"}, "notes_on_the_results": {"notes": ["The free electrons' plasma energy is 3.56 eV (3.6 along b, 3.6 at 26° from c and 3.5 at 46° from a). The mean ε₁ first rises through zero at 0.83 eV, but with an ε₂ of 12 that is too damped to count as a plasmon. The lowest zero that is sharp, or has little loss, is the plasmon at 15.59 eV.", "Up to 8 eV, the mean ε₂ of the transitions between bands has a local peak of 15 at 2.2 eV. It is already over 1 at 0.3 eV, the lowest energy that is looked at, so no onset is given. A clear window, in which it stays under 1 just above the plasmon, is looked for only where the plasmon lies under 5 eV.", "Between 0.5 and 5 eV, a small sphere of it in water absorbs with its most prominent peak at 0.82 eV, where its cross-section for each volume is 7.0 μm² per μm³ and ε is −1.4 + 11i for the polarisation that absorbs most. By 5 eV that cross-section has risen further, to 57. The sphere's plasmon needs ε₁ near −3.5 and a small ε₂.", "From 4.41 eV to 4.63 eV, ε₁ is negative for one polarisation and positive for another, and that is the widest of several such stretches. But to count as hyperbolic it has to be larger in size than ε₂ in both, and no such range is 0.05 eV wide. Within that stretch it comes nearest at 4.50 eV, where ε is −0.33 + 11i along b and 0.33 + 10i along a."]}, "run_times": {"this_property": ["r²SCAN+rVV10 single point with independent-particle optics (8 atoms, 250 k-points, 134 bands, k·p interpolation between the k-points): 46 s on 16 vCPUs (AMD EPYC)."]}}